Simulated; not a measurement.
{"formula": "Ti3MnRu2Al3", "space_group": "P-62m", "property": "magnetic ground state among collinear orders", "method": {"name": "r²SCAN", "program": "dft", "known_error": "On metals of V to Ni other than oxides and halides in our tests, it told rightly whether a magnet has a net moment or is an antiferromagnet in 82 of 96, made strong magnets' net moments 14% too large on average, and gave moments to 13 of 22 that have no magnetic order. Its competing phases and elements may have used any of our builds. Put on one zero, their energies agreed within 0.13 meV per atom in nine of ten, but about one magnetic run in fifty ended in another state."}, "values": {"magnetic_order": "none", "kind_of_order_is_decided_in_this_method": true, "net_moment_μB_per_formula_unit": 0.0}, "structure": {"cell": {"a": 7.094, "c": 3.004}, "sites": [["Ti", "3f", 0.2702, 0, 0], ["Mn", "1b", 0, 0, 0.5], ["Ru", "2c", "1/3", "2/3", 0], ["Al", "3g", 0.6221, 0, 0.5]], "relaxed_in": "r²SCAN", "starting_structure": "a calculated one from the Alexandria database"}, "ground_state": {"method": "r²SCAN", "program": "dft", "energy_above_hull_meV_per_atom": 128}, "notes_on_the_results": {"notes": ["No lower state came from starting with parallel or opposed spins."]}}